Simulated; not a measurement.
{"formula": "Ca8LaPd6", "space_group": "R-3", "property": "plasma frequency and Fermi velocity", "method": {"name": "r²SCAN", "program": "The DFT code and BoltzTraP2 26.3.1", "known_error": "In our tests on 28 metals, its plasma frequencies missed the measured ones by 13% in the median and were mostly too high, most of all in the magnets Fe and FeSn, at 1.7 and 2.6 times the measured."}, "notes": ["BoltzTraP2 interpolated the bands from 736 irreducible k-points. The sums over the Fermi surface are at 300 K, without spin–orbit coupling. The plasma frequency is Drude's, unscreened. All electrons are taken to have one mean free path λ, which isn't calculated. Correlations that make electrons heavier are left out."], "structure": {"cell": {"a": 8.633, "c": 18.393}, "sites": [["Ca", "6c", 0, 0, 0.3455], ["Ca", "18f", 0.0134, 0.3112, 0.2203], ["La", "3a", 0, 0, 0], ["Pd", "18f", 0.0018, 0.323, 0.0513]], "relaxed_in": "r²SCAN", "starting_structure": "a calculated one from the Alexandria database"}, "values": {"plasma_frequency_eV": 2.4, "rms_fermi_velocity_1e5_m_per_s": 4.21, "resistivity_times_mean_free_path_1e-16_ohm_m2": 37.5, "lowest_plasma_frequency_eV": 2.34, "highest_plasma_frequency_eV": 2.52, "resistivity_times_mean_free_path_along_best_axis_1e-16_ohm_m2": 33.2, "resistivity_times_mean_free_path_along_worst_axis_1e-16_ohm_m2": 40.1}, "ground_state": {"method": "r²SCAN", "program": "dft", "energy_above_hull_meV_per_atom": 46, "magnetic_order": "none"}, "notes_on_the_results": {"notes": ["The plasma frequency is 2.34 eV in the ab plane and 2.52 along c, with a root mean square of 2.40. On their own k-mesh, these sums have 0.33 states per eV and atom at the Fermi level.", "The resistivity times λ is 40.1 × 10⁻¹⁶ Ω m² in the ab plane and 33.2 along c, with a harmonic mean of 37.5."]}, "run_times": {"this_property": ["r²SCAN single point with band energies, 7 runs (15 atoms, 5×5×5 k-mesh): from 22 s (bands at 40 k-points) to 80 s (bands at 736 k-points) on 16 vCPUs (Intel Xeon), summing to 5.3 min.", "BoltzTraP2, band interpolation and Boltzmann transport, 4 runs (15 atoms, 6 bands): from 3 s (40 irreducible k-points) to 5 s (736 irreducible k-points) on 4 vCPUs (AMD EPYC), summing to 15 s.", "Together these used 86 vCPU-minutes."]}}